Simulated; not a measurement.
{"formula": "Ba2Rh3", "space_group": "Cmce", "property": "relaxed structure and formation energy", "method": {"name": "r²SCAN", "program": "dft", "known_error": "On alloys and other crystals with few anions or none in our tests, it missed measured formation enthalpies by 0.05 eV per atom and volumes by 1.5% on average. Its competing phases and elements may have used any of our builds. Put on one zero, their energies agreed within 0.13 meV per atom in nine of ten, but about one magnetic run in fifty ended in another state."}, "notes": ["A learned potential took the relaxation's first steps, and DFT finished it. No distortion of lower symmetry was looked for, except any that an order of spins or orbitals brings, so the crystal may be unstable against one.", "In our tests the cohesive energies of 22 transition metals missed by 0.4 eV per atom on average, and a compound carries its elements' errors in proportion.", "The states at the Fermi level are averaged over about 0.1 eV.", "A label such as Rh1 counts that element's sites, in the structure's order.", "The formation energy is relative to bcc Ba and fcc Rh.", "Our list of phases has no other structure of this formula, so none was compared."], "structure": {"cell": {"a": 5.433, "b": 11.072, "c": 8.116}, "sites": [["Ba", "8f", 0, 0.1563, 0.4061], ["Rh", "4a", 0, 0, 0], ["Rh", "8e", 0.25, 0.4223, 0.25]], "relaxed_in": "r²SCAN", "before_relaxation": {"source": "a calculated one from the Open Quantum Materials Database", "space_group": "Cmce", "cell": {"a": 5.507, "b": 10.99, "c": 8.254}, "sites": [["Ba", "8f", 0, 0.1585, 0.4044], ["Rh", "4a", 0, 0, 0], ["Rh", "8e", 0.25, 0.4222, 0.25]]}}, "values": {"formation_energy_eV_per_atom": -0.203, "energy_above_hull_meV_per_atom": 3, "cohesive_energy_eV_per_atom": 4.28, "band_gap_eV": 0.0, "states_at_fermi_level_per_eV_per_atom": 0.58, "unenhanced_sommerfeld_coefficient_mJ_per_K2_per_mol_of_atoms": 1.37, "density_g_per_cm3": 7.94, "volume_Å3_per_atom": 24.41, "magnetic_order": "none", "dimensions_of_bonding": 3, "is_polar": false, "nearest_neighbours_Å": {"Rh–Rh": 2.59, "Ba–Rh": 3.19}, "neighbours": {"Ba": "10 Rh at 3.19 to 3.88 Å and 5 Ba (2 at 3.71, 2 at 3.74 and 1 at 3.78 Å)", "Rh1": "4 Rh at 2.59 Å and 8 Ba (4 at 3.31, 2 at 3.72 and 2 at 3.88 Å) [icosahedron]", "Rh2": "4 Rh (2 at 2.59 and 2 at 2.72 Å) and 6 Ba (2 at 3.19, 2 at 3.22 and 2 at 3.48 Å)"}, "lowest_mixture_of_other_formulas": [{"formula": "BaRh2", "space_group": "P4_332", "share_of_atoms": 0.6, "formation_energy_eV_per_atom": -0.195, "structure_is_from": "our own calculations"}, {"formula": "BaRh", "space_group": "R-3m", "share_of_atoms": 0.4, "formation_energy_eV_per_atom": -0.223, "structure_is_from": "Alexandria"}], "energy_above_that_mixture_meV_per_atom": 3}, "notes_on_the_results": {"notes": ["The hull is built from a list of measured and predicted phases of these elements, in the same method. Most of those were relaxed by a learned potential and then loosely by DFT, which in a few left the potential's cell as it was. Where a further search of such a phase's structure and magnetic order ended lower and lowers the hull, that result counts.", "The relaxed crystal is itself among the listed phases, one from OQMD.", "No lower state came from starting with parallel or opposed spins. The first, coarse run had moments, which died in the relaxation."]}, "run_times": {"relaxation_and_ground_state": ["The learned potential PET-MAD, first guess at the structure, which DFT may not use (10 atoms): 11 s on 4 vCPUs (AMD EPYC).", "r²SCAN single point, 11 runs: from 9 s (10 atoms, 160 k-points, light settings) to 45 s (10 atoms, 160 k-points, spin-polarised, light settings) on 4 vCPUs, summing to 3.9 min.", "r²SCAN single point (20 atoms, 96 k-points, spin-polarised, light settings): 3 s on one H100 GPU.", "r²SCAN relaxation, 2 runs (10 atoms, 180 k-points, spin-polarised, 6 steps): 61 to 88 s each on 4 vCPUs (Intel Xeon).", "r²SCAN single point with band energies (10 atoms, 192 k-points, bands at 168 k-points): 35 s on 4 vCPUs (AMD EPYC).", "Together these used 28 vCPU-minutes and 3 s of an H100."]}}